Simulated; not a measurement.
{"film": "amorphous In–Zn oxide (In:Zn = 1:3)", "defect": "one or two trapped holes", "series": "Trapped holes in amorphous In–Zn oxide (In:Zn = 1:3), from site to site", "method": "Plane-wave PAW DFT in our DFT code, at the one k-point (¼, ¼, ¼) and at the film's own fixed lattice. r²SCAN found the structures, with the middle of a smooth cutoff at 330 eV in the searches and then at 540 eV. HSE06, DD-PBE0 and HISS are single points at those structures, at 510 eV. DD-PBE0 has 1/ε∞ = 0.252 of exact exchange, by the film's calculated ε∞, and HISS is a double range-separated hybrid. An even number of electrons was relaxed without spin, and then tested for a lower magnetic state in r²SCAN, but not in the hybrids. \"HSE06, relaxed\" is no single point, but has each structure converged again in HSE06. At each charge DFT relaxed starting structures about the site. Where a first round of those gave a form of the wanted sort, with an even number of electrons, a learned potential proposed more. The lowest form of that sort was taken, which needn't be the lowest in the cell. Where hops were searched, it then settled, step by step, into any lower minimum that it reaches with its charge kept, either over less than 0.2 eV or, if that minimum is no hop away, by a way no higher than its lowest hop. The film wasn't annealed about it. No atom comes or goes, and charge 0 is the perfect film. At +2 two O are bonded, as a peroxide. The first starts lay within about 3.5 Å of the chosen O, and were followed wherever they relaxed to. At +1 one hole is trapped, within 4.2 Å of the chosen O, and may lie on other atoms. A single hole counts as trapped if two atoms have at least 0.45 of its spin in r²SCAN, by Hirshfeld's moments. r²SCAN tends to spread a hole, and to distort the film too little about it. It may find none where a hybrid would, and the hybrids' single points may bind one too weakly. That, or a missed form, would make the correlation energy U too low. So a hole was also relaxed in HSE06 directly, with the metals pushed back from one O near the defect, and the spin set there. It began from r²SCAN's lowest minimum, or from the form with no hole, and r²SCAN's starts may include its result. In \"HSE06, relaxed\", levels and comparisons between sites take the lower of the two forms, unless that hole went over 4.2 Å away. Where it's over 0.1 eV the lower, those comparisons leave out the other methods' values that involve this charge, as a film's means always do. They leave out those values in every method where HSE06's hole didn't stay at the defect, and r²SCAN's lies over 0.2 eV above one that spread or went elsewhere. A formation energy has the Fermi level at the same method's conduction edge and has Kumagai and Oba's correction for a charge's images. A level (q/q′) is the Fermi level at which those charges' lowest forms tie. Unless they say otherwise, levels are counted from the same method's conduction edge in the perfect cell, with its atoms at rest, so a positive one is in the band. The valence edge is that cell's highest filled level, and a level under it means that the holes would rather be in the band. Two charges' forms may lie at different places, and what is calculated from both then includes the energy of that move. The edges are from a 2×2×2 mesh through Γ. Electrons that spread over more than a quarter of the atoms are the band's, and give no value. Atoms' charges and spins, lengths and harmonic wavenumbers are r²SCAN's, the last with all but the defect's own atoms held. A free energy adds the ideal gases, those atoms' modes and an O₂'s spin states, less the chosen O's three modes for each O of the film that those atoms include or replace, and no other change in the film's vibrations or edges. To see whether the glass itself had relaxed, each of r²SCAN's forms was undone and relaxed, which can miss a gain. A form one hop away wasn't, and may include one. It's the end of a hop that was recorded, and others may end lower. In, Ga and Zn count as bonded to O, F or N within 2.65, 2.35 and 2.5 Å, and to Cl within 0.35 more. Two anions are bonded within 2.1 Å, or 2.3 with Cl. A metal's count of O leaves out an added O₂. Its bond to O is broken or made if it passes that length by 0.15 Å on both sides. Coordinates are in Å from the middle of the defect's anions, or from the O that has most of a lone hole, as are a form's distances to the chosen site and to other forms. The film's change leaves out any atom that is added or taken out, with its bonds.", "film's_making": "The film is modelled by 7 cubic, periodic and stoichiometric cells of 153 atoms, with no surface and no hydrogen of their own. A learned potential cooled each from a melt, at 30 K/ps from 1,900 to 700 K, at no pressure. Most compositions were cooled more slowly, but those like this one then tend to crystallise. 3 more of this film's cells were dropped for beginning to crystallise. r²SCAN relaxed the cells to zero pressure, though a cube keeps a shear stress of about 1 GPa, and aged them: it put a vacancy (neutral, and +2) or a proton at each O, or a hydride beside each metal atom, relaxed, undid that and relaxed again, and kept any form that was over 0.04 eV lower with no O–O or metal–metal bond. A wider search can still find lower ones. A sputtered or ALD film isn't made so, and its structure may differ.", "known_errors": "At 30 sites of ten such defects in three compositions, r²SCAN's search was repeated with up to twice the starts and other random shakes. Of their 55 forms, 51 kept their energy within 0.05 eV. The other four differed by 0.3 to 0.5 eV (20 to 35% of r²SCAN's mean gap), two each way, so a search can miss a lower form. In cells four times as large, relaxed again in r²SCAN at the lower cutoff and with no new search, 55 formation energies moved by 0.13 eV, and 39 levels by 0.12 (root mean squares; both about 9% of that gap). Those of charged added O, of two holes and of two trapped electrons moved by up to 0.5. One lone hole spread further there. At the same structures, 16 r²SCAN levels differed in VASP by 0.04 eV, and 47 formation energies by 0.08 (root mean squares; 3 and 6% of that gap). From each method's conduction edge, 27 two-electron levels of added O, and of N, F or Cl in an O's place, lay on average 0.60 eV higher in r²SCAN than in the RPA with G₀W₀'s edge, and 0.42 higher in HSE06 (20 and 14% of G₀W₀'s gap). DD-PBE0's and HISS's differed from the RPA's by 2 and 4% of it (root mean squares).", "lab_check": "No energy or level of this defect in an amorphous film was compared with a measurement, so those and their trends with composition are unchecked. We found no sound measured energy of a peroxide of In, Ga or Zn. In crystals, the enthalpies of making Li₂O₂, SrO₂ and BaO₂ from their metals' oxides and O₂ were compared with measured ones, at 298 K and with r²SCAN's harmonic modes. HSE06's were too high by 0.29 eV for each added O (a root mean square; 49% of their size), which misses our bar of 0.2 eV, DD-PBE0's by 49%, HISS's by 41% and r²SCAN's by 27%. HSE06's changes between metals were off by 17% of the measured changes, within our bar of 50%. In crystalline β-Ga₂O₃ a spin resonance is put down to a hole that traps itself on one O, though that is disputed. r²SCAN's search found none there, which is a miss. HSE06's direct relaxation was added after that, and so doesn't count, but traps one, with its level 0.14 eV (3% of the gap) over the valence edge. HSE06's gap of amorphous InGaZnO₄ is 21% under measured ones, and DD-PBE0's and HISS's are 8 to 9% over.", "cell": {"atoms": "In18 Zn54 O81", "side_Å": 12.35, "film's_density_g/cm³": 6.03}, "site": "cell 1, site 142, an O that was chosen for having the largest share of its cell's highest filled level in r²SCAN", "that_O_in_the_perfect_film": {"its_metals_(and_how_many_O_each_has)": "Zn at 1.91 Å (4 O), Zn at 2.06 Å (5 O), Zn at 2.08 Å (4 O), In at 2.15 Å (5 O)", "Bader_charge_e": -1.28, "electron's_potential_energy_over_the_mean_at_O_eV": 0.27, "atoms_within_3.5_Å_of_it_xyz": "O 0.00 0.00 0.00; Zn 0.57 -1.71 0.62; Zn 1.47 0.93 -1.10; Zn -0.07 1.72 1.15; In -1.55 -0.12 -1.48; O -0.02 1.09 -2.53; O 0.80 2.66 -0.30; O -2.86 -0.70 0.16; O 0.57 0.83 2.83; O -0.79 -2.07 2.12; O 3.00 -0.36 -0.97; Zn -0.90 -0.46 3.05; O 0.73 -3.24 -0.58; O -0.83 -1.69 -2.80; O -1.85 2.14 1.87; Zn -3.12 1.04 0.94; O 1.93 -2.07 2.04"}, "cell's_gap_eV": {"r²SCAN": 0.95, "HSE06": 2.07, "DD-PBE0": 2.78, "HISS": 2.97, "HSE06, relaxed": 2.12}, "calculated_static_permittivity_in_the_correction": 13.3, "charges": [{"charge": "+2", "starting_structures": "48, of which 3 shared their charge with a band, or had no bond to hold it", "it_is": "a peroxide ion", "bonds": ["O–O at 1.543 Å"], "its_anions": [{"atom": "O", "its_metals_(and_how_many_O_each_has)": "Zn at 1.98 Å (4 O), In at 2.18 Å (5 O)", "Bader_charge_e": -0.72}, {"atom": "O", "its_metals_(and_how_many_O_each_has)": "Zn at 2.01 Å (4 O), In at 2.34 Å (5 O), Zn at 2.43 Å (5 O)", "Bader_charge_e": -0.72}], "from_the_chosen_site_Å": 1.34, "film's_change": {"furthest_move": "Zn by 1.03 Å", "move_over_0.5_Å": "1 Zn and 2 O", "bonds_broken": "3 Zn–O", "bonds_made": "1 Zn–O"}, "atoms_within_3.5_Å_xyz": "O -0.75 -0.20 -0.01; O 0.75 0.20 0.01; In -0.27 0.24 -2.09; Zn -1.80 1.31 0.72; Zn 1.75 -1.46 0.54; O 0.48 -1.77 2.10; Zn 1.17 2.29 1.16; Zn -1.32 -2.14 1.57; Zn 0.41 -0.13 2.98; O -0.66 2.47 1.75; O 1.37 1.35 -2.71; Zn 2.79 1.39 -1.27; O 0.55 -1.45 -3.01; O -2.10 1.06 -2.47; O 1.86 1.15 2.65", "its_own_atoms'_wavenumbers_cm⁻¹": [764, 417, 360, 353, 246, 135], "formation_energy_eV": {"r²SCAN": 2.54, "HSE06": 2.92, "DD-PBE0": 3.55, "HISS": 3.86, "HSE06, relaxed": 2.9}, "of_which_the_images'_correction_in_r²SCAN_eV": 0.44}, {"charge": "+1", "starting_structures": "12, of which 12 spread the hole over many atoms", "no_form_in_r²SCAN": "r²SCAN found none here.", "the_hole_as_it_relaxed_in_HSE06_directly,_with_that_method's_lengths_and_spins": {"atoms_with_at_least_0.1_of_the_hole's_spin": [{"atom": "O", "its_metals_(and_how_many_O_each_has)": "Zn at 1.94 Å (4 O), Zn at 2.06 Å (5 O), In at 2.21 Å (5 O)", "spin": 0.55}, {"atom": "O", "its_metals_(and_how_many_O_each_has)": "Zn at 1.95 Å (4 O), Zn at 2.06 Å (5 O), In at 2.16 Å (5 O), Zn at 2.41 Å (5 O)", "spin": 0.37, "from_the_first_Å": 2.43}], "from_the_chosen_site_Å": 2.57, "from_the_other_charges'_forms_Å": {"+2": 3.0}, "film's_change": {"furthest_move": "Zn by 0.99 Å", "move_over_0.5_Å": "1 Zn", "bonds_broken": "2 Zn–O", "bonds_made": "1 Zn–O"}, "formation_energy_eV": {"HSE06, relaxed": 1.68}}}], "levels_from_the_conduction_edge_eV": {"(+2/0)": {"r²SCAN": -1.27, "HSE06": -1.46, "DD-PBE0": -1.78, "HISS": -1.93, "HSE06, relaxed": -1.45}, "(+2/+1)": {"HSE06, relaxed": -1.22}, "(+1/0)": {"HSE06, relaxed": -1.68}}, "those_levels_over_the_valence_edge_eV": {"(+2/0)": {"r²SCAN": -0.32, "HSE06": 0.61, "DD-PBE0": 1.0, "HISS": 1.04, "HSE06, relaxed": 0.67}, "(+2/+1)": {"HSE06, relaxed": 0.9}, "(+1/0)": {"HSE06, relaxed": 0.44}}, "correlation_energy_U,_the_second_electron's_level_less_the_first's_eV": {"HSE06, relaxed": -0.46}, "notes": ["In r²SCAN the level (+2/0) is under the valence edge, so that charge's holes would rather be in the band."], "note_on_the_runs": "A run of rough relaxations has up to four, with the time of all and the steps of the longest.", "run_times": ["rough r²SCAN relaxations of a search, in our DFT code, 26 runs (153 atoms): 102 to 716 s each on 4 vCPUs (AMD EPYC, Intel Xeon).", "relaxations with a learned potential, and not DFT (153 atoms): 6 s on one shared H100.", "r²SCAN relaxation and single point, in our DFT code, 2 runs (153 atoms): 119 to 551 s each on 8 vCPUs (AMD EPYC, Intel Xeon).", "single points in HSE06, DD-PBE0, HISS, with the search for lower states, in our DFT code (153 atoms): 43 s on one H100.", "HSE06 relaxation and single point, in our DFT code, 2 runs (153 atoms): 24 to 67 s each on one H100.", "r²SCAN force constants by finite differences, in our DFT code, 2 runs (153 atoms): 223 to 931 s each on 8 vCPUs (Intel Xeon).", "r²SCAN relaxation and single point, in our DFT code (153 atoms): 15 s on one H200.", "rough r²SCAN relaxations of a search, in our DFT code (153 atoms): 41 s on 8 vCPUs (AMD EPYC).", "single points in HSE06, DD-PBE0, HISS, with the search for lower states, in our DFT code (153 atoms): 46 s on one H200.", "HSE06 relaxation and single point, in our DFT code (153 atoms): 18 s on one H200.", "single points in r²SCAN, HSE06, DD-PBE0, HISS, with the search for lower states, in our DFT code (153 atoms): 107 s on one H200.", "single points in HSE06, with the search for lower states, in our DFT code (153 atoms): 33 s on one H200."]}